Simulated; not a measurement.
{"material": "amorphous Nb₀.₈Si₀.₂O₂.₄ on 4H-SiC", "family": "amorphous insulators on GaN and silicon carbide", "design": {"channel": "4H-SiC", "host": "Nb", "guest": "Si", "share": 0.2, "nitrogen": 0}, "what": "one periodic stack of amorphous Nb₀.₈Si₀.₂O₂.₄ and 4H-SiC(0001), with two interfaces", "formula": "Nb24C120H24O84Si126", "method": "Quenched from the melt with the learned potential PET-MAD, and partly relaxed in r²SCAN with the channel's inner planes held. The barriers use this stack's line-up, HSE06 edges for the channel, and dielectric-dependent PBE0 edges for the vibrating glass. The channel is two mirrored halves, whose backs are capped with hydrogen and face each other across a gap.", "check_against_measurements": {"summary": "Barriers for holes were compared with 18 photoemission values from three groups, mostly of simple oxides on GaN. A change of insulator within one group's values was 0.63 eV off, against 1.03 eV for predicting no change, but among the metal oxides alone it was hardly better than predicting no change. Barriers for electrons failed the same check (1.6 eV off, no better than no change), and oxynitrides, the interface's own dipole and the other properties are unchecked.", "properties": {"barrier for holes": {"bar": "missed, with an error in a change of 0.63 eV, where 0.5 was allowed and predicting no change gives 1.03", "least_change_taken_as_resolved": "0.65 eV"}}, "failed": {"barrier for electrons": "an error in a change of 1.63 eV, against a bar of 0.50 and 1.60 for predicting no change"}}, "known_limit": "Against 12 measured cases on GaN and SiC, ten of this method's conduction edges were within about 0.8 eV, as often high as low. MgO's was about 3 eV too low, and that of an oxide of Al and Ti 1.5 eV too high. So a change in the barrier for electrons between insulators was no better than predicting none.", "caveats": ["By our own rule, a cell is partly crystallised if its cations' strongest Bragg peak is over half a perfect crystal's. Glassy ones have 0.15 to 0.4 of it, and some lie between.", "The hybrid's gaps of these glasses can miss those of real films by about 2 eV either way. Silica's is 9.9 eV against a measured 8.9 (Afanas'ev and Stesmans, 2000), and MgO's barriers on GaN are 2.3 eV for holes and 0.1 for electrons, against a measured 1.2 and 2.8 (Supardan and colleagues, 2019)."], "quench_ps": 14.1, "partly_crystallised": false, "strongest_bragg_peak_of_the_cations": 0.321, "barriers_ev": {"electrons": 0.088, "holes": 2.47}, "r2scan_gap_at_one_k_point_ev": 2.211, "largest_force_left_ev_angstrom": 0.693, "structure_from_learned_potential": {"lattice_angstrom": [[9.228, 5.328, 0.0], [-9.228, 5.328, 0.0], [0.0, 0.0, 47.825]], "sites_fractional": [["Si", 0.9988, 0.4953, 0.5726], ["Si", 0.1651, 0.8304, 0.5728], ["Si", 0.9992, 0.9993, 0.5723], ["Si", 0.1644, 0.3321, 0.5733], ["Si", 0.3312, 0.6716, 0.5741], ["Si", 0.3328, 0.1726, 0.5734], ["Si", 0.4999, 0.5008, 0.5739], ["Si", 0.6666, 0.8365, 0.573], ["Si", 0.502, 0.0038, 0.5724], ["Si", 0.6677, 0.3417, 0.5733], ["Si", 0.836, 0.6695, 0.5729], ["Si", 0.8305, 0.1655, 0.5727], ["C", 0.165, 0.6648, 0.5595], ["C", 0.3327, 0.0022, 0.5613], ["C", 0.1653, 0.1674, 0.5597], ["C", 0.3326, 0.5028, 0.5614], ["C", 0.4989, 0.8344, 0.5598], ["C", 0.4995, 0.336, 0.5595], ["C", 0.6667, 0.6686, 0.5608], ["C", 0.8326, 0.0003, 0.5593], ["C", 0.6669, 0.172, 0.5599], ["C", 0.836, 0.5032, 0.5597], ["C", 0.0014, 0.834, 0.5595], ["C", 0.9983, 0.3295, 0.5596], ["Si", 0.1663, 0.6661, 0.5203], ["Si", 0.3333, 0.0006, 0.5209], ["Si", 0.1664, 0.167, 0.5204], ["Si", 0.3333, 0.5008, 0.5211], ["Si", 0.4996, 0.833, 0.5204], ["Si", 0.4999, 0.3338, 0.5204], ["Si", 0.6664, 0.6669, 0.5208], ["Si", 0.8332, 0.0, 0.5202], ["Si", 0.6667, 0.1679, 0.5205], ["Si", 0.8339, 0.5006, 0.5204], ["Si", 0.0002, 0.8331, 0.5203], ["Si", 0.9996, 0.3322, 0.5203], ["C", 0.1667, 0.5, 0.5073], ["C", 0.3333, 0.8333, 0.5073], ["C", 0.1667, 1.0, 0.5073], ["C", 0.3333, 0.3333, 0.5073], ["C", 0.5, 0.6667, 0.5073], ["C", 0.5, 0.1667, 0.5073], ["C", 0.6667, 0.5, 0.5073], ["C", 0.8333, 0.8333, 0.5073], ["C", 0.6667, 1.0, 0.5073], ["C", 0.8333, 0.3333, 0.5073], ["C", 0.0, 0.6667, 0.5073], ["C", 0.0, 0.1667, 0.5073], ["Si", 0.1667, 0.5, 0.4677], ["Si", 0.3333, 0.8333, 0.4677], ["Si", 0.1667, 1.0, 0.4677], ["Si", 0.3333, 0.3333, 0.4677], ["Si", 0.5, 0.6667, 0.4677], ["Si", 0.5, 0.1667, 0.4677], ["Si", 0.6667, 0.5, 0.4677], ["Si", 0.8333, 0.8333, 0.4677], ["Si", 0.6667, 1.0, 0.4677], ["Si", 0.8333, 0.3333, 0.4677], ["Si", 0.0, 0.6667, 0.4677], ["Si", 0.0, 0.1667, 0.4677], ["C", 0.1667, 0.6667, 0.4545], ["C", 0.3333, 0.0, 0.4545], ["C", 0.1667, 0.1667, 0.4545], ["C", 0.3333, 0.5, 0.4545], ["C", 0.5, 0.8333, 0.4545], ["C", 0.5, 0.3333, 0.4545], ["C", 0.6667, 0.6667, 0.4545], ["C", 0.8333, 0.0, 0.4545], ["C", 0.6667, 0.1667, 0.4545], ["C", 0.8333, 0.5, 0.4545], ["C", 0.0, 0.8333, 0.4545], ["C", 0.0, 0.3333, 0.4545], ["Si", 0.1667, 0.6667, 0.4151], ["Si", 0.3333, 0.0, 0.4151], ["Si", 0.1667, 0.1667, 0.4151], ["Si", 0.3333, 0.5, 0.4151], ["Si", 0.5, 0.8333, 0.4151], ["Si", 0.5, 0.3333, 0.4151], ["Si", 0.6667, 0.6667, 0.4151], ["Si", 0.8333, 0.0, 0.4151], ["Si", 0.6667, 0.1667, 0.4151], ["Si", 0.8333, 0.5, 0.4151], ["Si", 0.0, 0.8333, 0.4151], ["Si", 0.0, 0.3333, 0.4151], ["C", 1.0, 0.5, 0.402], ["C", 0.1667, 0.8333, 0.402], ["C", 0.0, 0.0, 0.402], ["C", 0.1667, 0.3333, 0.402], ["C", 0.3333, 0.6667, 0.402], ["C", 0.3333, 0.1667, 0.402], ["C", 0.5, 0.5, 0.402], ["C", 0.6667, 0.8333, 0.402], ["C", 0.5, 1.0, 0.402], ["C", 0.6667, 0.3333, 0.402], ["C", 0.8333, 0.6667, 0.402], ["C", 0.8333, 0.1667, 0.402], ["Si", 1.0, 0.5, 0.3624], ["Si", 0.1667, 0.8333, 0.3624], ["Si", 0.0, 0.0, 0.3624], ["Si", 0.1667, 0.3333, 0.3624], ["Si", 0.3333, 0.6667, 0.3624], ["Si", 0.3333, 0.1667, 0.3624], ["Si", 0.5, 0.5, 0.3624], ["Si", 0.6667, 0.8333, 0.3624], ["Si", 0.5, 1.0, 0.3624], ["Si", 0.6667, 0.3333, 0.3624], ["Si", 0.8333, 0.6667, 0.3624], ["Si", 0.8333, 0.1667, 0.3624], ["C", 0.1667, 0.6667, 0.3492], ["C", 0.3333, 0.0, 0.3492], ["C", 0.1667, 0.1667, 0.3492], ["C", 0.3333, 0.5, 0.3492], ["C", 0.5, 0.8333, 0.3492], ["C", 0.5, 0.3333, 0.3492], ["C", 0.6667, 0.6667, 0.3492], ["C", 0.8333, 0.0, 0.3492], ["C", 0.6667, 0.1667, 0.3492], ["C", 0.8333, 0.5, 0.3492], ["C", 0.0, 0.8333, 0.3492], ["C", 0.0, 0.3333, 0.3492], ["H", 0.1667, 0.6667, 0.3269], ["H", 0.3333, 0.0, 0.3269], ["H", 0.1667, 0.1667, 0.3269], ["H", 0.3333, 0.5, 0.3269], ["H", 0.5, 0.8333, 0.3269], ["H", 0.5, 0.3333, 0.3269], ["H", 0.6667, 0.6667, 0.3269], ["H", 0.8333, 0.0, 0.3269], ["H", 0.6667, 0.1667, 0.3269], ["H", 0.8333, 0.5, 0.3269], ["H", 0.0, 0.8333, 0.3269], ["H", 0.0, 0.3333, 0.3269], ["Si", 0.0003, 0.506, 0.0018], ["Si", 0.1655, 0.8372, 0.0016], ["Si", 0.9975, 0.9989, 0.9997], ["Si", 0.1732, 0.3406, 0.9977], ["Si", 0.3361, 0.6747, 0.9997], ["Si", 0.3353, 0.1701, 0.0013], ["Si", 0.5015, 0.5059, 0.9989], ["Si", 0.6612, 0.8381, 0.9987], ["Si", 0.4996, 0.0037, 0.0016], ["Si", 0.6677, 0.3384, 0.0003], ["Si", 0.8297, 0.6681, 0.9998], ["Si", 0.8334, 0.175, 0.9985], ["C", 0.1681, 0.6706, 0.0131], ["C", 0.3334, 0.0035, 0.0143], ["C", 0.1659, 0.1698, 0.0123], ["C", 0.3353, 0.5059, 0.0122], ["C", 0.4996, 0.8373, 0.0145], ["C", 0.5009, 0.3385, 0.0128], ["C", 0.6656, 0.6726, 0.0125], ["C", 0.8318, 0.0049, 0.011], ["C", 0.6676, 0.1715, 0.0131], ["C", 0.8329, 0.5038, 0.014], ["C", 0.9965, 0.8334, 0.0137], ["C", 0.0033, 0.3374, 0.0119], ["Si", 0.1672, 0.6673, 0.0528], ["Si", 0.3334, 0.0006, 0.0532], ["Si", 0.1663, 0.1675, 0.0522], ["Si", 0.3338, 0.501, 0.0521], ["Si", 0.5, 0.8335, 0.053], ["Si", 0.5003, 0.3345, 0.0525], ["Si", 0.6662, 0.6679, 0.0522], ["Si", 0.8327, 0.0008, 0.0518], ["Si", 0.6672, 0.1675, 0.0526], ["Si", 0.8331, 0.5008, 0.053], ["Si", 0.999, 0.8331, 0.0528], ["Si", 0.0008, 0.3335, 0.0521], ["C", 0.1667, 0.5, 0.0657], ["C", 0.3333, 0.8333, 0.0657], ["C", 0.1667, 1.0, 0.0657], ["C", 0.3333, 0.3333, 0.0657], ["C", 0.5, 0.6667, 0.0657], ["C", 0.5, 0.1667, 0.0657], ["C", 0.6667, 0.5, 0.0657], ["C", 0.8333, 0.8333, 0.0657], ["C", 0.6667, 1.0, 0.0657], ["C", 0.8333, 0.3333, 0.0657], ["C", 0.0, 0.6667, 0.0657], ["C", 0.0, 0.1667, 0.0657], ["Si", 0.1667, 0.5, 0.1053], ["Si", 0.3333, 0.8333, 0.1053], ["Si", 0.1667, 1.0, 0.1053], ["Si", 0.3333, 0.3333, 0.1053], ["Si", 0.5, 0.6667, 0.1053], ["Si", 0.5, 0.1667, 0.1053], ["Si", 0.6667, 0.5, 0.1053], ["Si", 0.8333, 0.8333, 0.1053], ["Si", 0.6667, 1.0, 0.1053], ["Si", 0.8333, 0.3333, 0.1053], ["Si", 0.0, 0.6667, 0.1053], ["Si", 0.0, 0.1667, 0.1053], ["C", 0.1667, 0.6667, 0.1185], ["C", 0.3333, 0.0, 0.1185], ["C", 0.1667, 0.1667, 0.1185], ["C", 0.3333, 0.5, 0.1185], ["C", 0.5, 0.8333, 0.1185], ["C", 0.5, 0.3333, 0.1185], ["C", 0.6667, 0.6667, 0.1185], ["C", 0.8333, 0.0, 0.1185], ["C", 0.6667, 0.1667, 0.1185], ["C", 0.8333, 0.5, 0.1185], ["C", 0.0, 0.8333, 0.1185], ["C", 0.0, 0.3333, 0.1185], ["Si", 0.1667, 0.6667, 0.158], ["Si", 0.3333, 0.0, 0.158], ["Si", 0.1667, 0.1667, 0.158], ["Si", 0.3333, 0.5, 0.158], ["Si", 0.5, 0.8333, 0.158], ["Si", 0.5, 0.3333, 0.158], ["Si", 0.6667, 0.6667, 0.158], ["Si", 0.8333, 0.0, 0.158], ["Si", 0.6667, 0.1667, 0.158], ["Si", 0.8333, 0.5, 0.158], ["Si", 0.0, 0.8333, 0.158], ["Si", 0.0, 0.3333, 0.158], ["C", 1.0, 0.5, 0.171], ["C", 0.1667, 0.8333, 0.171], ["C", 0.0, 0.0, 0.171], ["C", 0.1667, 0.3333, 0.171], ["C", 0.3333, 0.6667, 0.171], ["C", 0.3333, 0.1667, 0.171], ["C", 0.5, 0.5, 0.171], ["C", 0.6667, 0.8333, 0.171], ["C", 0.5, 1.0, 0.171], ["C", 0.6667, 0.3333, 0.171], ["C", 0.8333, 0.6667, 0.171], ["C", 0.8333, 0.1667, 0.171], ["Si", 1.0, 0.5, 0.2106], ["Si", 0.1667, 0.8333, 0.2106], ["Si", 0.0, 0.0, 0.2106], ["Si", 0.1667, 0.3333, 0.2106], ["Si", 0.3333, 0.6667, 0.2106], ["Si", 0.3333, 0.1667, 0.2106], ["Si", 0.5, 0.5, 0.2106], ["Si", 0.6667, 0.8333, 0.2106], ["Si", 0.5, 1.0, 0.2106], ["Si", 0.6667, 0.3333, 0.2106], ["Si", 0.8333, 0.6667, 0.2106], ["Si", 0.8333, 0.1667, 0.2106], ["C", 0.1667, 0.6667, 0.2238], ["C", 0.3333, 0.0, 0.2238], ["C", 0.1667, 0.1667, 0.2238], ["C", 0.3333, 0.5, 0.2238], ["C", 0.5, 0.8333, 0.2238], ["C", 0.5, 0.3333, 0.2238], ["C", 0.6667, 0.6667, 0.2238], ["C", 0.8333, 0.0, 0.2238], ["C", 0.6667, 0.1667, 0.2238], ["C", 0.8333, 0.5, 0.2238], ["C", 0.0, 0.8333, 0.2238], ["C", 0.0, 0.3333, 0.2238], ["H", 0.1667, 0.6667, 0.2462], ["H", 0.3333, 0.0, 0.2462], ["H", 0.1667, 0.1667, 0.2462], ["H", 0.3333, 0.5, 0.2462], ["H", 0.5, 0.8333, 0.2462], ["H", 0.5, 0.3333, 0.2462], ["H", 0.6667, 0.6667, 0.2462], ["H", 0.8333, 0.0, 0.2462], ["H", 0.6667, 0.1667, 0.2462], ["H", 0.8333, 0.5, 0.2462], ["H", 0.0, 0.8333, 0.2462], ["H", 0.0, 0.3333, 0.2462], ["Nb", 0.8443, 0.5261, 0.7897], ["O", 0.8354, 0.6768, 0.6071], ["O", 0.7582, 0.4399, 0.6599], ["O", 0.1634, 0.8127, 0.6068], ["O", 0.7138, 0.6904, 0.9122], ["Nb", 0.8145, 0.1049, 0.6803], ["Nb", 0.6678, 0.5395, 0.9366], ["O", 0.167, 0.8535, 0.9679], ["O", 0.2768, 0.2831, 0.8838], ["O", 0.2659, 0.445, 0.6526], ["O", 0.5123, 0.0645, 0.7531], ["O", 0.2288, 0.0129, 0.7749], ["Si", 0.0287, 0.5778, 0.84], ["O", 0.9794, 0.904, 0.8767], ["O", 0.0818, 0.3063, 0.73], ["O", 0.352, 0.1856, 0.8366], ["Si", 0.0716, 0.8744, 0.8526], ["O", 0.7908, 0.0192, 0.7118], ["O", 0.2255, 0.9479, 0.9158], ["O", 0.3832, 0.7859, 0.7885], ["O", 0.758, 0.7002, 0.6537], ["O", 0.0825, 0.8823, 0.6551], ["O", 0.6748, 0.3755, 0.6065], ["O", 0.1998, 0.3591, 0.9636], ["O", 0.7818, 0.0069, 0.8591], ["Nb", 0.3315, 0.3246, 0.6368], ["O", 0.9685, 0.2984, 0.6624], ["O", 0.7677, 0.4544, 0.9195], ["O", 0.464, 0.883, 0.8607], ["O", 0.6563, 0.0044, 0.6536], ["O", 0.9943, 0.9862, 0.606], ["Nb", 0.1751, 0.0124, 0.9464], ["Si", 0.1356, 0.5328, 0.8959], ["Nb", 0.9243, 0.8726, 0.64], ["O", 0.1365, 0.6181, 0.6493], ["Nb", 0.4615, 0.666, 0.7804], ["O", 0.5855, 0.3823, 0.7136], ["Si", 0.4918, 0.8515, 0.9522], ["O", 0.1792, 0.9498, 0.706], ["O", 0.2564, 0.4913, 0.9069], ["Nb", 0.7973, 0.8729, 0.8891], ["O", 0.5213, 0.0019, 0.6065], ["Nb", 0.4224, 0.26, 0.8714], ["O", 0.5729, 0.4485, 0.8588], ["O", 0.8331, 0.206, 0.9641], ["Nb", 0.3525, 0.9067, 0.8916], ["O", 0.1569, 0.6546, 0.8174], ["O", 0.6333, 0.8422, 0.9646], ["Nb", 0.5909, 0.5919, 0.8335], ["Nb", 0.2932, 0.019, 0.6708], ["Nb", 0.8569, 0.3711, 0.943], ["O", 0.7307, 0.5967, 0.8095], ["Nb", 0.6175, 0.9119, 0.8386], ["O", 0.6177, 0.7778, 0.8105], ["Nb", 0.0925, 0.4306, 0.638], ["O", 0.6327, 0.0382, 0.8084], ["O", 0.2308, 0.9117, 0.8624], ["O", 0.606, 0.8397, 0.7588], ["O", 0.6238, 0.7362, 0.8614], ["O", 0.5083, 0.5075, 0.9646], ["Nb", 0.2316, 0.1353, 0.8019], ["O", 0.509, 0.4204, 0.657], ["Nb", 0.6854, 0.5189, 0.6346], ["O", 0.2073, 0.7043, 0.8997], ["Nb", 0.0487, 0.3204, 0.7643], ["O", 0.3282, 0.882, 0.6515], ["Si", 0.6622, 0.0026, 0.6203], ["O", 0.4979, 0.9925, 0.9675], ["O", 0.3294, 0.1958, 0.6069], ["O", 0.4761, 0.8762, 0.9196], ["O", 0.8079, 0.1441, 0.607], ["O", 0.1561, 0.1634, 0.9266], ["O", 0.9104, 0.0129, 0.6595], ["O", 0.496, 0.5427, 0.7544], ["O", 0.8199, 0.992, 0.9149], ["O", 0.6957, 0.4122, 0.7649], ["O", 0.8836, 0.4547, 0.8232], ["O", 0.7355, 0.2264, 0.6944], ["O", 0.6822, 0.3524, 0.9662], ["O", 0.353, 0.7028, 0.9655], ["O", 0.334, 0.1598, 0.9666], ["O", 0.0748, 0.5012, 0.864], ["O", 0.4231, 0.5265, 0.8128], ["O", 0.0006, 0.9805, 0.9658], ["O", 0.165, 0.3325, 0.6079], ["Nb", 0.6453, 0.0255, 0.7688], ["O", 0.4788, 0.1666, 0.6551], ["O", 0.4379, 0.082, 0.7022], ["Nb", 0.5033, 0.3711, 0.7519], ["O", 0.0879, 0.9732, 0.8255], ["O", 0.3403, 0.2074, 0.7368], ["O", 0.2408, 0.1688, 0.6611], ["O", 0.9954, 0.702, 0.7795], ["O", 0.4652, 0.1233, 0.8885], ["Nb", 0.6091, 0.286, 0.6836], ["Nb", 0.2888, 0.3569, 0.9268], ["O", 0.4797, 0.3905, 0.9184], ["O", 0.1273, 0.2257, 0.7887], ["O", 0.9949, 0.4177, 0.9146], ["Nb", 0.3077, 0.0097, 0.7361], ["O", 0.2484, 0.5365, 0.7697], ["O", 0.5022, 0.496, 0.6083], ["O", 0.669, 0.8607, 0.6076], ["O", 0.3204, 0.6882, 0.6087], ["O", 0.9832, 0.6972, 0.8495], ["O", 1.0, 0.4689, 0.606], ["O", 0.8404, 0.1738, 0.7661], ["Nb", 0.1752, 0.6754, 0.7768], ["O", 0.8074, 0.6518, 0.9657], ["Si", 0.2398, 0.755, 0.6292], ["O", 0.4198, 0.2892, 0.7873], ["O", 0.2349, 0.8041, 0.7464], ["O", 0.9892, 0.5087, 0.9671], ["O", 0.9936, 0.4749, 0.7702]]}, "structure_after_r2scan": {"lattice_angstrom": [[9.228, 5.328, 0.0], [-9.228, 5.328, 0.0], [0.0, 0.0, 47.825]], "sites_fractional": [["Si", 0.9989, 0.4928, 0.5722], ["Si", 0.1654, 0.8264, 0.5727], ["Si", 0.9981, 0.9967, 0.573], ["Si", 0.1643, 0.3292, 0.5728], ["Si", 0.3313, 0.6671, 0.5732], ["Si", 0.3325, 0.1688, 0.5731], ["Si", 0.5001, 0.4982, 0.5741], ["Si", 0.6676, 0.8356, 0.5736], ["Si", 0.504, 0.0015, 0.5732], ["Si", 0.6678, 0.3383, 0.5727], ["Si", 0.8358, 0.6672, 0.573], ["Si", 0.8321, 0.1648, 0.5723], ["C", 0.1651, 0.662, 0.5591], ["C", 0.3337, 0.9991, 0.5617], ["C", 0.1645, 0.1639, 0.5599], ["C", 0.3331, 0.4995, 0.5613], ["C", 0.4996, 0.8322, 0.5602], ["C", 0.4994, 0.3334, 0.5595], ["C", 0.6667, 0.6671, 0.5612], ["C", 0.833, 0.9986, 0.5595], ["C", 0.6672, 0.1696, 0.5599], ["C", 0.8361, 0.5013, 0.5597], ["C", 0.0018, 0.8324, 0.56], ["C", 0.9992, 0.3281, 0.5592], ["Si", 0.1662, 0.6656, 0.5202], ["Si", 0.3337, 0.0001, 0.521], ["Si", 0.1659, 0.1661, 0.5205], ["Si", 0.3334, 0.5001, 0.5209], ["Si", 0.4999, 0.8329, 0.5206], ["Si", 0.4998, 0.3334, 0.5204], ["Si", 0.6664, 0.6669, 0.5209], ["Si", 0.8334, 0.9997, 0.5203], ["Si", 0.6666, 0.1675, 0.5205], ["Si", 0.8341, 0.5004, 0.5204], ["Si", 0.0003, 0.833, 0.5205], ["Si", 0.9997, 0.3319, 0.5201], ["C", 0.1667, 0.5, 0.5073], ["C", 0.3333, 0.8333, 0.5073], ["C", 0.1667, 1.0, 0.5073], ["C", 0.3333, 0.3333, 0.5073], ["C", 0.5, 0.6667, 0.5073], ["C", 0.5, 0.1667, 0.5073], ["C", 0.6667, 0.5, 0.5073], ["C", 0.8333, 0.8333, 0.5073], ["C", 0.6667, 1.0, 0.5073], ["C", 0.8333, 0.3333, 0.5073], ["C", 0.0, 0.6667, 0.5073], ["C", 0.0, 0.1667, 0.5073], ["Si", 0.1667, 0.5, 0.4677], ["Si", 0.3333, 0.8333, 0.4677], ["Si", 0.1667, 1.0, 0.4677], ["Si", 0.3333, 0.3333, 0.4677], ["Si", 0.5, 0.6667, 0.4677], ["Si", 0.5, 0.1667, 0.4677], ["Si", 0.6667, 0.5, 0.4677], ["Si", 0.8333, 0.8333, 0.4677], ["Si", 0.6667, 1.0, 0.4677], ["Si", 0.8333, 0.3333, 0.4677], ["Si", 0.0, 0.6667, 0.4677], ["Si", 0.0, 0.1667, 0.4677], ["C", 0.1667, 0.6667, 0.4545], ["C", 0.3333, 0.0, 0.4545], ["C", 0.1667, 0.1667, 0.4545], ["C", 0.3333, 0.5, 0.4545], ["C", 0.5, 0.8333, 0.4545], ["C", 0.5, 0.3333, 0.4545], ["C", 0.6667, 0.6667, 0.4545], ["C", 0.8333, 0.0, 0.4545], ["C", 0.6667, 0.1667, 0.4545], ["C", 0.8333, 0.5, 0.4545], ["C", 0.0, 0.8333, 0.4545], ["C", 0.0, 0.3333, 0.4545], ["Si", 0.1667, 0.6667, 0.4151], ["Si", 0.3333, 0.0, 0.4151], ["Si", 0.1667, 0.1667, 0.4151], ["Si", 0.3333, 0.5, 0.4151], ["Si", 0.5, 0.8333, 0.4151], ["Si", 0.5, 0.3333, 0.4151], ["Si", 0.6667, 0.6667, 0.4151], ["Si", 0.8333, 0.0, 0.4151], ["Si", 0.6667, 0.1667, 0.4151], ["Si", 0.8333, 0.5, 0.4151], ["Si", 0.0, 0.8333, 0.4151], ["Si", 0.0, 0.3333, 0.4151], ["C", 1.0, 0.5, 0.402], ["C", 0.1667, 0.8333, 0.402], ["C", 0.0, 0.0, 0.402], ["C", 0.1667, 0.3333, 0.402], ["C", 0.3333, 0.6667, 0.402], ["C", 0.3333, 0.1667, 0.402], ["C", 0.5, 0.5, 0.402], ["C", 0.6667, 0.8333, 0.402], ["C", 0.5, 1.0, 0.402], ["C", 0.6667, 0.3333, 0.402], ["C", 0.8333, 0.6667, 0.402], ["C", 0.8333, 0.1667, 0.402], ["Si", 1.0, 0.5, 0.3624], ["Si", 0.1667, 0.8333, 0.3624], ["Si", 0.0, 0.0, 0.3624], ["Si", 0.1667, 0.3333, 0.3624], ["Si", 0.3333, 0.6667, 0.3624], ["Si", 0.3333, 0.1667, 0.3624], ["Si", 0.5, 0.5, 0.3624], ["Si", 0.6667, 0.8333, 0.3624], ["Si", 0.5, 1.0, 0.3624], ["Si", 0.6667, 0.3333, 0.3624], ["Si", 0.8333, 0.6667, 0.3624], ["Si", 0.8333, 0.1667, 0.3624], ["C", 0.1667, 0.6667, 0.3492], ["C", 0.3333, 0.0, 0.3492], ["C", 0.1667, 0.1667, 0.3492], ["C", 0.3333, 0.5, 0.3492], ["C", 0.5, 0.8333, 0.3492], ["C", 0.5, 0.3333, 0.3492], ["C", 0.6667, 0.6667, 0.3492], ["C", 0.8333, 0.0, 0.3492], ["C", 0.6667, 0.1667, 0.3492], ["C", 0.8333, 0.5, 0.3492], ["C", 0.0, 0.8333, 0.3492], ["C", 0.0, 0.3333, 0.3492], ["H", 0.1667, 0.6667, 0.3269], ["H", 0.3333, 0.0, 0.3269], ["H", 0.1667, 0.1667, 0.3269], ["H", 0.3333, 0.5, 0.3269], ["H", 0.5, 0.8333, 0.3269], ["H", 0.5, 0.3333, 0.3269], ["H", 0.6667, 0.6667, 0.3269], ["H", 0.8333, 0.0, 0.3269], ["H", 0.6667, 0.1667, 0.3269], ["H", 0.8333, 0.5, 0.3269], ["H", 0.0, 0.8333, 0.3269], ["H", 0.0, 0.3333, 0.3269], ["Si", 0.9994, 0.5023, 0.0014], ["Si", 0.1643, 0.8322, 0.0017], ["Si", 0.9989, 0.9956, 0.9995], ["Si", 0.1734, 0.3358, 0.9974], ["Si", 0.3356, 0.6706, 1.0], ["Si", 0.3329, 0.1653, 0.0008], ["Si", 0.5034, 0.5049, 0.0002], ["Si", 0.6618, 0.8349, 0.9988], ["Si", 0.4988, 0.9996, 0.0011], ["Si", 0.6668, 0.3352, 0.0005], ["Si", 0.8299, 0.6654, 0.9997], ["Si", 0.8329, 0.1714, 0.9984], ["C", 0.1672, 0.6666, 0.0131], ["C", 0.333, 0.0001, 0.0138], ["C", 0.1658, 0.1668, 0.0122], ["C", 0.3344, 0.5023, 0.0122], ["C", 0.4996, 0.8345, 0.0144], ["C", 0.4992, 0.3341, 0.0127], ["C", 0.6677, 0.6717, 0.0131], ["C", 0.8327, 0.0022, 0.0107], ["C", 0.6664, 0.1678, 0.0129], ["C", 0.8327, 0.5009, 0.0139], ["C", 0.9967, 0.8303, 0.0137], ["C", 0.0036, 0.3347, 0.0115], ["Si", 0.1669, 0.6665, 0.0528], ["Si", 0.3334, 0.0001, 0.053], ["Si", 0.1663, 0.1669, 0.0521], ["Si", 0.3333, 0.5003, 0.0521], ["Si", 0.5, 0.8331, 0.053], ["Si", 0.4997, 0.3332, 0.0525], ["Si", 0.667, 0.6682, 0.0524], ["Si", 0.8329, 0.0003, 0.0517], ["Si", 0.6668, 0.1667, 0.0525], ["Si", 0.8331, 0.5004, 0.0529], ["Si", 0.9988, 0.8323, 0.0528], ["Si", 0.001, 0.3331, 0.0519], ["C", 0.1667, 0.5, 0.0657], ["C", 0.3333, 0.8333, 0.0657], ["C", 0.1667, 1.0, 0.0657], ["C", 0.3333, 0.3333, 0.0657], ["C", 0.5, 0.6667, 0.0657], ["C", 0.5, 0.1667, 0.0657], ["C", 0.6667, 0.5, 0.0657], ["C", 0.8333, 0.8333, 0.0657], ["C", 0.6667, 1.0, 0.0657], ["C", 0.8333, 0.3333, 0.0657], ["C", 0.0, 0.6667, 0.0657], ["C", 0.0, 0.1667, 0.0657], ["Si", 0.1667, 0.5, 0.1053], ["Si", 0.3333, 0.8333, 0.1053], ["Si", 0.1667, 1.0, 0.1053], ["Si", 0.3333, 0.3333, 0.1053], ["Si", 0.5, 0.6667, 0.1053], ["Si", 0.5, 0.1667, 0.1053], ["Si", 0.6667, 0.5, 0.1053], ["Si", 0.8333, 0.8333, 0.1053], ["Si", 0.6667, 1.0, 0.1053], ["Si", 0.8333, 0.3333, 0.1053], ["Si", 0.0, 0.6667, 0.1053], ["Si", 0.0, 0.1667, 0.1053], ["C", 0.1667, 0.6667, 0.1185], ["C", 0.3333, 0.0, 0.1185], ["C", 0.1667, 0.1667, 0.1185], ["C", 0.3333, 0.5, 0.1185], ["C", 0.5, 0.8333, 0.1185], ["C", 0.5, 0.3333, 0.1185], ["C", 0.6667, 0.6667, 0.1185], ["C", 0.8333, 0.0, 0.1185], ["C", 0.6667, 0.1667, 0.1185], ["C", 0.8333, 0.5, 0.1185], ["C", 0.0, 0.8333, 0.1185], ["C", 0.0, 0.3333, 0.1185], ["Si", 0.1667, 0.6667, 0.158], ["Si", 0.3333, 0.0, 0.158], ["Si", 0.1667, 0.1667, 0.158], ["Si", 0.3333, 0.5, 0.158], ["Si", 0.5, 0.8333, 0.158], ["Si", 0.5, 0.3333, 0.158], ["Si", 0.6667, 0.6667, 0.158], ["Si", 0.8333, 0.0, 0.158], ["Si", 0.6667, 0.1667, 0.158], ["Si", 0.8333, 0.5, 0.158], ["Si", 0.0, 0.8333, 0.158], ["Si", 0.0, 0.3333, 0.158], ["C", 1.0, 0.5, 0.171], ["C", 0.1667, 0.8333, 0.171], ["C", 0.0, 0.0, 0.171], ["C", 0.1667, 0.3333, 0.171], ["C", 0.3333, 0.6667, 0.171], ["C", 0.3333, 0.1667, 0.171], ["C", 0.5, 0.5, 0.171], ["C", 0.6667, 0.8333, 0.171], ["C", 0.5, 1.0, 0.171], ["C", 0.6667, 0.3333, 0.171], ["C", 0.8333, 0.6667, 0.171], ["C", 0.8333, 0.1667, 0.171], ["Si", 1.0, 0.5, 0.2106], ["Si", 0.1667, 0.8333, 0.2106], ["Si", 0.0, 0.0, 0.2106], ["Si", 0.1667, 0.3333, 0.2106], ["Si", 0.3333, 0.6667, 0.2106], ["Si", 0.3333, 0.1667, 0.2106], ["Si", 0.5, 0.5, 0.2106], ["Si", 0.6667, 0.8333, 0.2106], ["Si", 0.5, 1.0, 0.2106], ["Si", 0.6667, 0.3333, 0.2106], ["Si", 0.8333, 0.6667, 0.2106], ["Si", 0.8333, 0.1667, 0.2106], ["C", 0.1667, 0.6667, 0.2238], ["C", 0.3333, 0.0, 0.2238], ["C", 0.1667, 0.1667, 0.2238], ["C", 0.3333, 0.5, 0.2238], ["C", 0.5, 0.8333, 0.2238], ["C", 0.5, 0.3333, 0.2238], ["C", 0.6667, 0.6667, 0.2238], ["C", 0.8333, 0.0, 0.2238], ["C", 0.6667, 0.1667, 0.2238], ["C", 0.8333, 0.5, 0.2238], ["C", 0.0, 0.8333, 0.2238], ["C", 0.0, 0.3333, 0.2238], ["H", 0.1667, 0.6667, 0.2462], ["H", 0.3333, 0.0, 0.2462], ["H", 0.1667, 0.1667, 0.2462], ["H", 0.3333, 0.5, 0.2462], ["H", 0.5, 0.8333, 0.2462], ["H", 0.5, 0.3333, 0.2462], ["H", 0.6667, 0.6667, 0.2462], ["H", 0.8333, 0.0, 0.2462], ["H", 0.6667, 0.1667, 0.2462], ["H", 0.8333, 0.5, 0.2462], ["H", 0.0, 0.8333, 0.2462], ["H", 0.0, 0.3333, 0.2462], ["Nb", 0.8162, 0.4598, 0.7872], ["O", 0.8341, 0.672, 0.6075], ["O", 0.7563, 0.4262, 0.6591], ["O", 0.161, 0.7995, 0.6065], ["O", 0.6994, 0.6625, 0.9107], ["Nb", 0.8273, 0.095, 0.6861], ["Nb", 0.6604, 0.5249, 0.9383], ["O", 0.1638, 0.8396, 0.9677], ["O", 0.2889, 0.2374, 0.8844], ["O", 0.2547, 0.425, 0.6533], ["O", 0.4873, 0.9819, 0.7468], ["O", 0.2092, 0.9366, 0.7702], ["Si", 0.0187, 0.5317, 0.8364], ["O", 0.9584, 0.8585, 0.8718], ["O", 0.994, 0.2115, 0.7178], ["O", 0.2946, 0.144, 0.8294], ["Si", 0.0653, 0.8416, 0.8494], ["O", 0.7235, 0.9781, 0.7164], ["O", 0.2487, 0.9375, 0.9157], ["O", 0.3488, 0.7063, 0.782], ["O", 0.7539, 0.6877, 0.6541], ["O", 0.0776, 0.8678, 0.6521], ["O", 0.6743, 0.3693, 0.6063], ["O", 0.2001, 0.3438, 0.9629], ["O", 0.759, 0.935, 0.8474], ["Nb", 0.3264, 0.3121, 0.6367], ["O", 0.9555, 0.2767, 0.661], ["O", 0.7605, 0.4406, 0.9197], ["O", 0.447, 0.8352, 0.8557], ["O", 0.6851, 0.0209, 0.6545], ["O", 0.9873, 0.9823, 0.6072], ["Nb", 0.1753, 0.993, 0.9452], ["Si", 0.1251, 0.5019, 0.8929], ["Nb", 0.9169, 0.8625, 0.6403], ["O", 0.1335, 0.6017, 0.649], ["Nb", 0.4266, 0.5867, 0.7753], ["O", 0.5636, 0.3392, 0.7106], ["Si", 0.4903, 0.8418, 0.9523], ["O", 0.1672, 0.8944, 0.7015], ["O", 0.2399, 0.4508, 0.9025], ["Nb", 0.7684, 0.8175, 0.882], ["O", 0.5304, 0.0024, 0.6072], ["Nb", 0.3816, 0.1726, 0.8639], ["O", 0.534, 0.3639, 0.852], ["O", 0.8311, 0.1996, 0.9639], ["Nb", 0.356, 0.8768, 0.8892], ["O", 0.1337, 0.5851, 0.8112], ["O", 0.6343, 0.8385, 0.9645], ["Nb", 0.552, 0.5149, 0.8294], ["Nb", 0.2922, 0.9977, 0.6679], ["Nb", 0.8538, 0.364, 0.9429], ["O", 0.6995, 0.5293, 0.8057], ["Nb", 0.5871, 0.8449, 0.8299], ["O", 0.5792, 0.6957, 0.8048], ["Nb", 0.0819, 0.4116, 0.6372], ["O", 0.6109, 0.9509, 0.7974], ["O", 0.2298, 0.9194, 0.8617], ["O", 0.5769, 0.7526, 0.7533], ["O", 0.594, 0.6651, 0.8562], ["O", 0.521, 0.5168, 0.9667], ["Nb", 0.2001, 0.0691, 0.7938], ["O", 0.5051, 0.3991, 0.6563], ["Nb", 0.6816, 0.5089, 0.6337], ["O", 0.2038, 0.6765, 0.8942], ["Nb", 0.0152, 0.2507, 0.7549], ["O", 0.3301, 0.8634, 0.6495], ["Si", 0.674, 0.0086, 0.6212], ["O", 0.4957, 0.984, 0.9669], ["O", 0.3293, 0.1886, 0.6068], ["O", 0.4677, 0.8548, 0.9191], ["O", 0.816, 0.1483, 0.6067], ["O", 0.1364, 0.1302, 0.9244], ["O", 0.907, 0.9897, 0.6669], ["O", 0.4623, 0.4629, 0.7506], ["O", 0.7726, 0.9463, 0.9034], ["O", 0.6708, 0.3382, 0.7625], ["O", 0.8632, 0.4097, 0.8225], ["O", 0.7395, 0.2133, 0.6956], ["O", 0.6802, 0.3484, 0.9663], ["O", 0.3519, 0.6951, 0.9657], ["O", 0.3245, 0.1465, 0.9659], ["O", 0.0637, 0.4585, 0.8611], ["O", 0.384, 0.4498, 0.8079], ["O", 0.0078, 0.9762, 0.9659], ["O", 0.1619, 0.3236, 0.6076], ["Nb", 0.6347, 0.9481, 0.7551], ["O", 0.481, 0.1449, 0.6529], ["O", 0.4276, 0.0403, 0.699], ["Nb", 0.4809, 0.3, 0.7484], ["O", 0.0644, 0.9144, 0.8193], ["O", 0.3157, 0.1385, 0.7338], ["O", 0.2421, 0.1518, 0.6606], ["O", 0.9647, 0.6296, 0.7741], ["O", 0.4812, 0.0844, 0.8819], ["Nb", 0.6125, 0.2642, 0.6804], ["Nb", 0.2703, 0.3237, 0.9257], ["O", 0.4646, 0.3759, 0.9241], ["O", 0.1053, 0.1589, 0.7757], ["O", 0.9883, 0.4055, 0.9137], ["Nb", 0.2909, 0.9421, 0.7314], ["O", 0.2135, 0.4618, 0.7606], ["O", 0.5028, 0.4917, 0.6088], ["O", 0.6753, 0.8628, 0.6085], ["O", 0.3187, 0.6746, 0.6079], ["O", 0.0009, 0.6675, 0.8465], ["O", 0.9981, 0.4633, 0.6056], ["O", 0.8299, 0.108, 0.7643], ["Nb", 0.143, 0.6013, 0.7703], ["O", 0.8106, 0.6482, 0.9654], ["Si", 0.234, 0.735, 0.6279], ["O", 0.399, 0.2122, 0.7835], ["O", 0.2045, 0.7291, 0.7401], ["O", 0.9878, 0.5034, 0.9666], ["O", 0.9611, 0.3979, 0.7668]]}, "definitions": "The barrier for holes is the channel's valence edge less the insulator's, and that for electrons is the insulator's conduction edge less the channel's. By our own rule, the glass's valence edge passes over one filled level for every 20 anions, which in oxides usually puts it 0.2 to 0.7 eV under the highest, and with nitrogen can put it further. Its conduction edge passes over up to as many empty levels that are spread over fewer than ten atoms.", "run_times": ["r²SCAN and HSE06 on the channel's crystal (8 atoms): 8 s on 16 vCPUs (Intel Xeon).", "melt, quench and vibrations of the glass with PET-MAD, 6 runs (102 atoms): 1,927 to 2,257 s each on 4 vCPUs (AMD EPYC).", "r²SCAN relaxation of the glass in the DFT code, 6 runs (102 atoms): 293 to 1,144 s each on 16 vCPUs (AMD EPYC, Intel Xeon).", "levels of the glass in the DFT code, once with HSE06 and twice with dielectric-dependent PBE0, 6 runs (102 atoms): 356 to 1,213 s each on 16 vCPUs (AMD EPYC, Intel Xeon).", "melt and quench of the insulator on the channel with PET-MAD, 10 runs (282 atoms): 1,408 to 6,523 s each on 16 vCPUs (AMD EPYC).", "r²SCAN relaxation of the stack in the DFT code, 10 runs (378 atoms): 264 to 439 s each on 16 vCPUs (AMD EPYC, Intel Xeon)."]}